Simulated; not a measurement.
{"formula": "ScHfRu2", "space_group": "P4/mmm", "property": "electric field gradients and quadrupole couplings", "method": {"name": "r²SCAN", "program": "dft", "known_error": "In our tests on 74 crystals, 83 quadrupole couplings of various elements lay typically 10% from the measured ones, and within 25% four times in five, though small ones can be far off."}, "notes": ["The gradients are for atoms at rest. Vzz is the tensor's principal value of largest size. A coupling is the size of eQVzz/h, for the isotope's tabulated quadrupole moment Q (Stone, IAEA, INDC(NDS)-0833, 2021).", "Spin–orbit coupling is left out, which can move the gradients at and beside Hf. In our tests it moved some heavy elements' by next to nothing, and Bi's in Bi₂Se₃ by over half."], "caution": "Some of these results are doubtful; see the notes after them.", "values": {"sites": {"Sc": {"Vzz_1e21_V_per_m2": 0.3, "asymmetry": 0.0, "Vzz_axis": "along c", "isotope": "45Sc", "quadrupole_coupling_size_MHz": 1.59, "highest_NQR_line_MHz": 0.341}, "Hf": {"Vzz_1e21_V_per_m2": -2.84, "asymmetry": 0.0, "isotope": "177Hf", "quadrupole_coupling_size_MHz": 231, "highest_NQR_line_MHz": 49.6}, "Ru": {"Vzz_1e21_V_per_m2": 0.66, "asymmetry": 0.55, "isotope": "101Ru", "quadrupole_coupling_size_MHz": 7.33, "highest_NQR_line_MHz": 2.09}}}, "structure": {"cell": {"a": 4.538, "c": 3.207}, "sites": [["Sc", "1a", 0, 0, 0], ["Hf", "1c", 0.5, 0.5, 0], ["Ru", "2e", 0, 0.5, 0.5]], "relaxed_in": "r²SCAN", "starting_structure": "a calculated one from the Open Quantum Materials Database"}, "ground_state": {"method": "r²SCAN", "program": "dft", "energy_above_hull_meV_per_atom": 0, "magnetic_order": "none"}, "notes_on_the_results": {"notes": ["At Sc, a coarser mesh of k-points changes the gradient by 9%.", "At Hf and Ru, a coarser mesh of k-points may change the gradient by up to a quarter, or by 0.04 × 10²¹ V/m² where it is small."]}, "run_times": {"this_property": ["r²SCAN single point with electric field gradients (4 atoms, 14,904 k-points): 18 s on 16 vCPUs (AMD EPYC).", "r²SCAN single point with electric field gradients (4 atoms, 5,746 k-points): 57 s on 4 vCPUs (Intel Xeon).", "Together these used 8.6 vCPU-minutes."]}}